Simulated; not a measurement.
{"fragment": "SiCl2CH2CHCH2", "formula": "SiC3H5Cl2", "face": "δ-Ni₂Si(100)", "about": "Part of a network of reactions for the thermal atomic layer deposition of Ni2Si on itself. The slab was cut from the crystal at rev-vdW-DF2's lattice (a = 5.016, b = 3.715, c = 7.040 Å), and is 6.9 Å thick, with its lowest 44% of atoms held and Ni outermost. In rev-vdW-DF2 it had the lowest surface energy, by only 1 to 3%, of 57 endings of 9 low-index faces that aren't polar, each in its smallest cell, at chemical potentials midway between those of the film's equilibria with its two neighbouring solids. In rev-vdW-DF2's tests of this slab with Cl, CO and an adatom, a finer k-mesh than the energies' moved an energy of adsorption by up to 0.007 eV (0.5%), a wider cell (where the site was the same) by 0.009 eV (0.7%), and more held layers by 0.07 eV (5.0%), where the percentages are of those energies' mean size. The film is taken to be this form of the crystal, though it may grow in another, or be amorphous.", "method": "Plane-wave PAW DFT. rev-vdW-DF2 made the structures and vibrations, from starts that learned potentials proposed, and r²SCAN+rVV10, optB88-vdW and RPBE are single points on those structures. optB88-vdW is close kin to rev-vdW-DF2, so their agreement shows little, and RPBE has no dispersion, so it binds large fragments too weakly. A star marks what is adsorbed. Each fragment is alone in its cell on a clean face, where a film that grows is crowded and rough. Energies are electronic, with no zero-point energy unless they say so. The slab is Ni48Si24, with its lowest 32 atoms held, in a cell of 1.05 nm² by 22.5 Å, with a dipole correction. Its k-mesh is 2×2 shifted for structures and 3×3 for energies, which are extrapolated from a Gaussian smearing of 0.2 eV. Each energy had a search for lower electronic states. rev-vdW-DF2's also tested for a magnet, and the other methods have spin only where it found one. Free molecules and solids were relaxed in rev-vdW-DF2 too, in cells and meshes of their own, and each method has one cutoff for them and the slab. Atoms count as bonded within 1.22 times the sum of their covalent radii plus 0.1 Å, and hollows of different stacking aren't told apart. Wavenumbers are with the slab held still, so by the reduced mass the stretch of a bond to one of its atoms is too low, by up to about half where that atom is much the lighter.", "search": "The learned potential PET-MAD relaxed 112 starts, which were made by docking it at random sites. It then tried 96 changes to the lowest. Another learned potential relaxed 144 more starts. DFT relaxed 5 of the proposed structures.", "known_errors": ["Against 9 binding energies of H, O and small molecules on Ru, Rh and Ir, derived from measurements, the mean absolute error was 0.33 eV (29% of the mean size) in rev-vdW-DF2, 0.49 (43%) in r²SCAN+rVV10, 0.33 (29%) in optB88-vdW and 0.29 (25%) in RPBE. In rev-vdW-DF2, all of them were too strong. RPBE's error is mostly that of NH₃ and two alkanes, which it binds too weakly or not at all. In rev-vdW-DF2, 7 differences between them of over 0.2 eV (0.61 on average) were 25% off, and 100% had the right sign. So rev-vdW-DF2 missed our pass mark (0.2 eV and 25%, with differences under 50% off and 85% right in sign). Trends between faces are barely tested. No measured case had a halogen, a precursor or a large ligand, or was on Mo or a compound.", "A random 75 early fragments were searched again, about three times as hard and from another seed. In rev-vdW-DF2 that found a state over 0.1 eV lower (3% of a mean formation energy) in 6 of them, by at most 0.8 eV. The larger ones among them had had about 50 to 65 starts on PET-MAD, where later ones have 112."], "first_starts_that_became_something_else_on_PET-MAD": {"SiClCH2CHCH2* + Cl*": 7, "CH2CHCH2* + SiCl2*": 4, "SiCH2CHCH2* + 2 Cl*": 3}, "formation_energy_eV": {"reaction": "3 CH4(g) + SiH4(g) + 2 HCl(g) → SiCl2CH2CHCH2* + 6.5 H2(g)", "rev-vdW-DF2": -1.25, "r²SCAN+rVV10": -1.26, "optB88-vdW": -1.25, "RPBE": 0.69, "range": "1.95 eV, 175% of their mean size (0.01 eV without RPBE)", "signs": "differ, but only by RPBE's"}, "in_rev-vdW-DF2": {"bonded": "C to 1 Ni (×2); Si to 2 Ni; Cl to 1 Ni", "bonds_to_the_slab_Å": {"C1–Ni(s)": [2.07], "C4–Ni(s)": [2.13], "Si9–Ni(s)": [2.25, 2.48], "Cl10–Ni(s)": [2.29]}, "own_bonds_Å": {"C1–C4": 1.39, "C4–C6": 1.51, "C6–Si9": 1.9, "Si9–Cl10": 2.23, "Si9–Cl11": 2.1}, "bader_charge_e": -0.12, "bader_charges_e": {"C1": -0.12, "C4": -0.09, "C6": -0.64, "Si9": 1.93, "Cl10": -0.65, "Cl11": -0.74}, "work_function_eV": {"clean": 4.95, "with_it": 4.84}, "d_band_centre_of_the_bonded_atoms_when_clean_eV": -1.43, "largest_move_of_a_slab_atom_Å": 0.26, "wavenumbers_cm-1": "39 66 75 92 128 168 190 195 254 257 331 354 383 390 486 664 697 743 881 902 933 1034 1123 1164 1237 1355 1384 1486 2902 2955 3021 3048 3111", "poses_and_their_eV_above_it_on_the_structures_mesh": [["C to 1 Ni (×2); Si to 2 Ni; Cl to 1 Ni", 0.0], ["C to 1 Ni (×2); Si to 2 Ni; Cl to 1 Ni", 0.03], ["C to 2 Ni; C to 1 Ni; Si to 2 Ni; Cl to 1 Ni", 0.1], ["C to 1 Ni (×2); Si to 2 Ni; Cl to 1 Ni", 0.2], ["C to 1 Ni (×2); Si to 3 Ni and 1 Si; Cl to 1 Ni (×2)", 0.41]], "structure_Å": "C1 0.00 0.00 2.07; H2 -0.33 -1.03 2.26; H3 1.06 0.20 2.23; C4 -0.92 1.05 2.10; H5 -1.97 0.80 2.26; C6 -0.54 2.47 2.42; H7 -0.62 2.62 3.51; H8 0.51 2.68 2.13; Si9 -1.66 3.81 1.65; Cl10 -3.61 3.00 2.35; Cl11 -1.48 5.49 2.91; Ni(s) -0.58 0.34 0.12; Ni(s) -1.54 4.59 -0.46; Ni(s) -3.31 2.83 0.09"}, "run_times": ["a search for a fragment's poses with the learned potential PET-MAD (83 atoms): 800 s on 16 vCPUs (AMD EPYC).", "relaxations with a learned potential, and not DFT (83 atoms): 26 s on one shared H100.", "rev-vdW-DF2 relaxation of a slab, 6 runs (72 to 83 atoms): 23 to 181 s each on 16 vCPUs (AMD EPYC, Intel Xeon).", "rev-vdW-DF2 single point on a slab, with a search for lower electronic states, 3 runs (72 to 83 atoms): 21 to 256 s each on 16 vCPUs (AMD EPYC).", "r²SCAN+rVV10 single point on a slab, with a search for lower electronic states, 2 runs (72 to 83 atoms): 89 to 1,436 s each on 16 vCPUs (AMD EPYC, Intel Xeon).", "optB88-vdW single point on a slab, with a search for lower electronic states, 2 runs (72 to 83 atoms): 32 to 540 s each on 16 vCPUs (AMD EPYC, Intel Xeon).", "RPBE single point on a slab, with a search for lower electronic states, 2 runs (72 to 83 atoms): 26 to 51 s each on 16 vCPUs (AMD EPYC, Intel Xeon).", "rev-vdW-DF2 force constants of an adsorbate by finite differences in the DFT code, 2 runs (83 atoms): 568 to 625 s each on 16 vCPUs (Intel Xeon)."]}